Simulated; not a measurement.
{"formula": "La3RuGa2", "space_group": "Pnma", "property": "Bader charges", "method": {"name": "r²SCAN, with Bader's analysis of the density", "program": "our DFT code", "known_error": "In our tests on over 100 crystals, our DFT code's and VASP's mean charges of an element differed by 0.01 e in the median, and by about 0.3 e at most, in perchlorates, where our DFT code's match a calculation with all the electrons."}, "notes": ["Sites are numbered by element in the order of the structure's list, and are given only where an element's atoms differ by 0.05 e or more.", "A Bader charge is not an oxidation state: in a salt it's usually smaller, and in an alloy it also counts how the atoms share the space.", "Our own script averages the atoms' charges, and gives any maximum of the density on a bond between two like atoms of a non-metal or metalloid to those atoms.", "Electrons between the atoms, as in an electride, count as an atom's unless the density has a maximum there."], "structure": {"cell": {"a": 12.534, "b": 4.662, "c": 11.051}, "sites": [["La", "4c", 0.0592, 0.25, 0.1122], ["La", "4c", 0.2325, 0.25, 0.7877], ["La", "4c", 0.3901, 0.25, 0.0558], ["Ru", "4c", 0.1072, 0.25, 0.3438], ["Ga", "4c", 0.28, 0.25, 0.4856], ["Ga", "4c", 0.4832, 0.25, 0.7945]], "relaxed_in": "r²SCAN", "starting_structure": "a calculated one from the Alexandria database"}, "values": {"mean_charges_e": {"La": 1.16, "Ru": -1.32, "Ga": -1.08}, "charges_of_unlike_sites_e": {"La1": 1.09, "La2": 1.2, "La3": 1.19, "Ga1": -1.28, "Ga2": -0.88}, "mean_basin_volumes_Å3": {"La": 26.2, "Ru": 25.2, "Ga": 28.9}}, "ground_state": {"method": "r²SCAN", "program": "our DFT code", "energy_above_hull_meV_per_atom": 56, "magnetic_order": "none"}, "run_times": {"this_property": ["Our DFT code, r²SCAN single point with Bader charges (24 atoms, 144 k-points): 55 s on 16 vCPUs (Intel Xeon)."]}}